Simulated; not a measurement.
{"formula": "La7Y2", "space_group": "P-31m", "property": "relaxed structure and formation energy", "method": {"name": "r²SCAN", "program": "dft", "known_error": "On alloys and other crystals with few anions or none in our tests, it missed measured formation enthalpies by 0.05 eV per atom and volumes by 1.5% on average. Its competing phases and elements may have used any of our builds. Put on one zero, their energies agreed within 0.13 meV per atom in nine of ten, but about one magnetic run in fifty ended in another state."}, "notes": ["A learned potential took the relaxation's first steps, and DFT finished it. No distortion of lower symmetry was looked for, except any that an order of spins or orbitals brings, so the crystal may be unstable against one.", "The hull is built from a list of measured and predicted phases of these elements, in the same method. Most of those were relaxed by a learned potential and then loosely by DFT, which in a few left the potential's cell as it was.", "In our tests the cohesive energies of 22 transition metals missed by 0.4 eV per atom on average, and a compound carries its elements' errors in proportion.", "The states at the Fermi level are averaged over about 0.1 eV.", "A label such as La1 counts that element's sites, in the structure's order.", "The formation energy is relative to double hcp La and hcp Y (ferromagnetic in r²SCAN, unlike the real metal; the moments lower that metal by about 40 meV per Y atom).", "r²SCAN can give a metal moments that are too large, or that the real one lacks, and can choose the wrong order."], "values": {"formation_energy_eV_per_atom": 0.017, "energy_above_hull_meV_per_atom": 17, "cohesive_energy_eV_per_atom": 3.96, "band_gap_eV": 0.0, "states_at_fermi_level_per_eV_per_atom": 1.16, "unenhanced_sommerfeld_coefficient_mJ_per_K2_per_mol_of_atoms": 2.74, "density_g_per_cm3": 5.66, "volume_Å3_per_atom": 37.5, "magnetic_order": "ferromagnetic", "kind_of_order_is_decided_in_this_method": true, "net_moment_μB_per_formula_unit": 2.53, "dimensions_of_bonding": 3, "is_polar": false, "nearest_neighbours_Å": {"La–Y": 3.73, "La–La": 3.74}, "neighbours": {"La1": "6 La at 3.74 Å and 6 Y at 3.77 Å [cuboctahedron]", "La2": "2 Y at 3.73 Å and 10 La at 3.74 to 3.79 Å [cuboctahedron]", "Y": "9 La (6 at 3.73 and 3 at 3.77 Å) and 3 Y at 3.77 Å [cuboctahedron]"}, "lowest_mixture_of_other_formulas": [{"formula": "La", "share_of_atoms": 0.778}, {"formula": "Y", "share_of_atoms": 0.222}], "energy_above_that_mixture_meV_per_atom": 17}, "structure": {"cell": {"a": 6.532, "c": 9.135}, "sites": [["La", "1a", 0, 0, 0], ["La", "6k", 0.3346, 0, 0.3325], ["Y", "2c", "1/3", "2/3", 0]], "relaxed_in": "r²SCAN", "before_relaxation": {"source": "a calculated one from the Alexandria database", "space_group": "P-31m", "cell": {"a": 6.388, "c": 9.082}, "sites": [["La", "1a", 0, 0, 0], ["La", "6k", 0.3321, 0, 0.3315], ["Y", "2c", "1/3", "2/3", 0]]}}, "notes_on_the_results": {"notes": ["Another structure of this formula, one from our own calculations in space group P6/mcc, lies 2 meV per atom above the crystal, which counts as a tie, and its volume is about 2% smaller.", "The relaxed crystal is itself among the listed phases, one from Alexandria."]}, "run_times": {"relaxation_and_ground_state": ["The learned potential PET-MAD, first guess at the structure, which DFT may not use (9 atoms): 14 s on 4 vCPUs (AMD EPYC).", "r²SCAN single point, 6 runs (9 atoms): from 14 s (144 k-points, light settings) to 91 s (144 k-points, spin-polarised, light settings) on 4 vCPUs (AMD EPYC), summing to 5.2 min.", "r²SCAN single point, 7 runs (spin-polarised, light settings): from 26 s (18 atoms, 72 k-points) to 2.7 min (36 atoms, 48 k-points) on 16 vCPUs (AMD EPYC), summing to 6.2 min.", "r²SCAN relaxation, 6 runs (spin-polarised): from 34 s (9 atoms, 294 k-points, 3 steps) to 8.1 min (18 atoms, 192 k-points, 10 steps) on 16 vCPUs (AMD EPYC), summing to 16 min.", "r²SCAN single point with band energies (9 atoms, 384 k-points, bands at 88 k-points, spin-polarised): 57 s on 16 vCPUs (AMD EPYC).", "Together these used 6.5 vCPU-hours."]}}